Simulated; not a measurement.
{"formula": "CaHf2Ir3", "space_group": "P4/mmm", "property": "Mössbauer parameters", "of": {"nucleus": "193Ir"}, "method": {"name": "r²SCAN", "program": "our DFT code", "known_error": "In our tests its isomer shifts missed 7 measured ones by 0.12 mm/s on average, of a range of 2.5, but none was in an alloy."}, "notes": ["The parameters are for atoms at rest. They are calculated with harder PAW data than usual. Velocities are for the γ ray of 73 keV. The splitting has the sign of eQVzz, for the ground level's tabulated quadrupole moment Q of +751 mb (Stone, IAEA, INDC(NDS)-0833, 2021). A site's number counts its element's sites in the structure's order.", "The hyperfine field rests on the calculated magnetic order, leaves out its orbital and dipolar parts, which can be as large, and isn't given as a value. It has hardly been tested at this nucleus, and may be several times off.", "The isomer shift is against Ir metal, from the density at the nucleus by a straight line that is fitted to the measured shifts of 7 sites. So few sites make the known error itself unsure, and five of them are complex ions, which we calculated in salts of our own choice. We have compared this nucleus's splitting with measurement in only one oxide, where they agreed.", "Spin–orbit coupling is left out, which can move the gradients at and beside Hf and Ir. In our tests it moved some heavy elements' by next to nothing, and Bi's in Bi₂Se₃ by over half.", "The gradients are those of the magnetic state, whose order, uneven filling of the orbitals or slight distortion can give a site a gradient or an asymmetry that the structure's symmetry forbids.", "In our repeats, our DFT code's and VASP's largest splittings of this nucleus differed by over a quarter in 8 of 34 crystals."], "caution": "The crystal's structure or ground state is in some doubt; see the notes after the results.", "values": {"sites": {"Ir1": {"isomer_shift_mm_per_s": 0.98, "contact_hyperfine_field_T": null}, "Ir2": {"isomer_shift_mm_per_s": 1.25, "contact_hyperfine_field_T": null}}, "mean_isomer_shift_mm_per_s": 1.16}, "structure": {"cell": {"a": 3.214, "c": 10.696}, "sites": [["Ca", "1a", 0, 0, 0], ["Hf", "2g", 0, 0, 0.3376], ["Ir", "1d", 0.5, 0.5, 0.5], ["Ir", "2h", 0.5, 0.5, 0.2005]], "relaxed_in": "r²SCAN", "starting_structure": "a calculated one from the Alexandria database"}, "ground_state": {"method": "r²SCAN", "program": "our DFT code", "energy_above_hull_meV_per_atom": 0, "magnetic_order": "ferromagnetic", "kind_of_order_is_decided_in_this_method": false}, "notes_on_the_results": {"notes": ["At Ir1 the calculation gives a contact hyperfine field of +30.3 T, counted as positive along the crystal's net spin moment.", "At Ir2 the calculation gives a contact hyperfine field of +0.5 T, counted as positive along the crystal's net spin moment.", "By Löwdin's projections, Ir1's d orbitals hold 8.04 electrons, and dxy + dx²−y² − (dxz + dyz)/2 − dz² is −0.06, with z along the axis of Vzz; Ir2's d orbitals hold 8.07 electrons, and dxy + dx²−y² − (dxz + dyz)/2 − dz² is −0.15, with z along the axis of Vzz. These counts move charge from anions to cations, so they compare only between sites with like neighbours, and to about 0.03 electron. A positive imbalance makes Vzz more positive, but uneven p orbitals, which aren't counted, often outweigh it.", "The remaining notes are on the crystal's structure and ground state.", "The magnetic order is undecided, since the lowest states are too close to rank with confidence. DFT often gives a metal weak moments that the real one lacks, so this one's may not be real."]}, "run_times": {"this_property": ["Our DFT code, r²SCAN single point with electric field gradients, 2 runs (6 atoms, spin-polarised, 800 eV cutoff): 2.5 min (3,610 k-points) and 3.2 min (1,568 k-points) on 16 vCPUs (AMD EPYC).", "Our DFT code, r²SCAN single point (6 atoms, 968 k-points, spin-polarised): 76 s on 4 vCPUs (AMD EPYC).", "Together these used 96 vCPU-minutes."]}}